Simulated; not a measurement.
{"formula": "SrHgSn", "space_group": "P6_3mc", "property": "electric field gradients and quadrupole couplings", "method": {"name": "r²SCAN", "program": "dft", "known_error": "These runs use's own PAW data, which differ from the ground state's."}, "notes": ["The gradients are for atoms at rest. Vzz is the tensor's principal value of largest size. A coupling is the size of eQVzz/h, for the isotope's tabulated quadrupole moment Q (Stone, IAEA, INDC(NDS)-0833, 2021).", "Spin–orbit coupling is left out, which can move the gradients at and beside Hg and Sn. In our tests it moved some heavy elements' by next to nothing, and Bi's in Bi₂Se₃ by over half.", "We haven't compared a gradient at Hg with measurement, so the known error doesn't cover it."], "caution": "Some of these results are doubtful; see the notes after them.", "structure": {"cell": {"a": 4.932, "c": 8.345}, "sites": [["Sr", "2a", 0, 0, 0], ["Hg", "2b", "1/3", "2/3", 0.2046], ["Sn", "2b", "1/3", "2/3", 0.7825]], "relaxed_in": "r²SCAN", "starting_structure": "a calculated one from the Materials Project"}, "values": {"sites": {"Sr": {"Vzz_1e21_V_per_m2": 1.04, "asymmetry": 0.0, "isotope": "87Sr", "quadrupole_coupling_size_MHz": 7.67, "highest_NQR_line_MHz": 1.28}, "Hg": {"Vzz_1e21_V_per_m2": 24.9, "asymmetry": 0.0, "Vzz_axis": "along c", "isotope": "201Hg", "quadrupole_coupling_size_MHz": 233, "highest_NQR_line_MHz": 117}, "Sn": {"Vzz_1e21_V_per_m2": -2.84, "asymmetry": 0.0}}}, "ground_state": {"method": "r²SCAN", "program": "dft", "energy_above_hull_meV_per_atom": 0, "magnetic_order": "none"}, "notes_on_the_results": {"notes": ["At Sr and Sn, a coarser mesh of k-points may change the gradient by up to a quarter, or by 0.04 × 10²¹ V/m² where it is small.", "The remaining notes are on the crystal's structure and ground state.", "Learned potentials relaxed some other structures of this formula and put them higher, and DFT didn't calculate them, so one may still be lower."]}, "run_times": {"this_property": ["r²SCAN single point with electric field gradients (6 atoms, 2,890 k-points): 51 s on 4 vCPUs (Intel Xeon).", "r²SCAN single point with electric field gradients on a coarser k-mesh as a check (6 atoms, 1,352 k-points): 80 s on 4 vCPUs (Intel Xeon).", "Together these used 8.7 vCPU-minutes."]}}